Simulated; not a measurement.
{"step": "Ir(EtCp)(CO)2* + O* → Ir(EtCp)(CO)* + CO2*", "covered_by": "O*, 12 in the cell, or 7.4 a nm²", "abbreviations": {"EtCp": "ethylcyclopentadienyl, C7H9"}, "face": "Ir(111)", "about": "Part of a network of reactions for the thermal atomic layer deposition of Ir on itself. The slab was cut from the crystal at rev-vdW-DF2's lattice (a = 3.859 Å), and is 11.1 Å thick, with its lowest 67% of atoms held. In rev-vdW-DF2's tests of this slab with Cl, CO and an adatom, a finer k-mesh than the energies' moved an energy of adsorption by up to 0.02 eV (1.0%), a wider cell (where the site was the same) by 0.05 eV (2.3%), and more held layers by 0.06 eV (2.9%), where the percentages are of those energies' mean size.", "method": "Plane-wave PAW DFT in our DFT code. rev-vdW-DF2 made the structures and vibrations, from starts that learned potentials proposed, and r²SCAN+rVV10, optB88-vdW and RPBE are single points on those structures. optB88-vdW is close kin to rev-vdW-DF2, so their agreement shows little. RPBE has no dispersion, so it binds large fragments too weakly, to the slab and to each other. A star marks what is adsorbed. Energies are electronic, with no zero-point energy unless they say so. PET-MAD ran with D3 dispersion. The slab is Ir150, with its lowest 100 atoms held, in a cell of 1.61 nm² by 32.5 Å, with a dipole correction. Its k-mesh is 2×2 shifted for structures and 3×3 shifted for energies, which are extrapolated from a Gaussian smearing of 0.2 eV. Each energy had a search for lower electronic states. rev-vdW-DF2's also tested for a magnet, and the other methods have spin only where it found one. In a bond or a structure the slab's atoms are marked (s) and the layer's (l), and z is from the slab's highest atom under the layer alone. Atoms count as bonded within 1.22 times the sum of their covalent radii plus 0.1 Å, and hollows of different stacking aren't told apart. Wavenumbers are with the slab held still, so by the reduced mass the stretch of a bond to one of its atoms is too low, by up to about half where that atom is much the lighter. The layer is held still too, so the stretch of a heavy atom's bond to one of its light atoms can be several times too low. The layer's copies are spectators, and whatever the equation names is added to them. Every structure has that same count, which stay whole on the slab but are arranged anew, and its energy is taken against the layer alone, as its own search arranged it, which needn't be the lowest way. What is added can squeeze the spectators into the rest of a small cell, which can cost more than on a wide face at this coverage. Only a metal atom that is added, bare or in a complex, may bond to spectators, and not if one of its ligands is their like. Any other bond to one counts as another species, and so as another step. Whether such a layer would form, or last at a process's temperature, isn't tested here. Each reactant and product is at its lowest found, in a cell of its own with the whole layer. But Ir(EtCp)(CO)2* was sought by landing the free molecule, so a lower form may lie behind a barrier. A path may pass through such a form, and the values still count from the given one.", "the_layer_alone_in_rev-vdW-DF2": {"copies_by_their_bonds": {"O to 3 Ir": 12}}, "search": "The learned potential PET-MAD began 18 scans and 40 guesses with the bonds half made, tried tops in 112 further arrangements of the spectators, and refined the lowest. DFT tried 1 of its lowest paths, and a lower one may exist. Moves between sites, of the spectators too, are taken to be faster than the step.", "known_errors": ["Against 15 barriers of small molecules on Ru, Rh, Ir and NiAl, derived from measurements (three are those of functionals that match molecular beams, one of them RPBE), the mean absolute error was 0.41 eV (46% of the mean size) in rev-vdW-DF2, 0.50 (55%) in r²SCAN+rVV10, 0.35 (39%) in optB88-vdW and 0.16 (18%) in RPBE. On average rev-vdW-DF2 put the 7 from the gas 0.56 eV (77%) too low, the 5 splittings on the surface 0.29 eV (31%) too low and the 3 recombinations 0.28 eV (22%) too high. In rev-vdW-DF2, 29 differences between them of over 0.2 eV (0.87 on average) were 58% off, and 86% had the right sign. So rev-vdW-DF2 missed our pass mark (0.2 eV and 25%, with differences under 50% off and 85% right in sign). RPBE met it. Trends between faces are barely tested. No measured case had a halogen, a precursor or a large ligand, or was on Mo or a silicide.", "In all 26 whole reactions that were checked against tabulated enthalpies (of metal halides, carbonyls and RuO₄), all four methods put the way from the gaseous precursor to the film too far uphill, by a mean 1.6 to 1.9 eV a molecule (47% to 57% of the mean size). Their spread doesn't show this error, and how it's shared among the steps is unknown.", "That check is of clean faces. Among spectators only two values were checked, water's binding among O on Ru and CO's barrier to burning among O on Rh (with 0.44 of a layer, against the measured 0.5), and the mean absolute error was 0.18 eV (20% of the mean size) in rev-vdW-DF2, 0.33 (37%) in r²SCAN+rVV10, 0.18 (21%) in optB88-vdW and 0.27 (30%) in RPBE. These are too few for a pass.", "A lower arrangement may exist. A fragment that is no step's reactant has seldom had such a start.", "Of 161 random states and tops on covered faces, a search twice as long from another seed found one lower by over 0.1 eV for 29 (18%), by 1.12 eV at most, and only a higher one for 25. It found one for 1 of the 2 that had none.", "In 14 random cases with no spin in the narrower cells, VASP's r²SCAN+rVV10 gave the saddles' heights over their two ends within 0.008 eV of this program's on average (1.0% of their mean size), and 0.04 eV at worst."], "outcome": "The top is a saddle that was converged on DFT's forces, with a negative curvature along its mode. DFT relaxations from its two sides gave the structures before and after it. Those could stop at 0.05 eV/Å, so either may be a shelf and no true minimum.", "top_above_the_reactants_eV": {"covered": {"rev-vdW-DF2": 1.78, "r²SCAN+rVV10": 1.87, "optB88-vdW": 1.71, "RPBE": 1.91, "range": "0.20 eV, 11% of their mean size (0.16 eV without RPBE)"}}, "rates": {"about": "By transition-state theory, at kT/h over the highest in free energy of the top and the two sides, with no tunnelling, diffusion or count of equivalent paths. Where two fragments meet, a constant is per site, and is to be multiplied by both coverages. The adsorbate's atoms vibrate harmonically on a rigid slab, with imaginary modes and those under 50 cm⁻¹ raised to that, which understates the entropy of what is loosely bound. They leave out the layer's own vibrations and the entropy of its arrangements. The products apart have no energy here, so no rise to them is counted.", "°C": [200, 300, 400], "forward": {"rev-vdW-DF2_zero_point_change_to_the_top_eV": 0.0, "rev-vdW-DF2_prefactor_over_the_top_at_300_°C_per_s": "7.1e+12", "log10_rate_constant_per_s": {"rev-vdW-DF2": [-6.2, -2.8, -0.5], "r²SCAN+rVV10": [-7.1, -3.6, -1.1], "optB88-vdW": [-5.4, -2.1, 0.1], "RPBE": [-7.5, -3.9, -1.4], "range": [2.1, 1.8, 1.5], "range_without_RPBE": [1.7, 1.5, 1.2]}}}, "in_rev-vdW-DF2": {"apart": {"Ir(EtCp)(CO)2*": "Ir to 3 Ir; C to 1 Ir (×4)", "O*": "O to 3 Ir"}, "along_the_path": {"before": {"eV_against_the_top_on_the_structures_mesh": -1.28, "parting_Ir1–C20_Å": 1.9, "forming_C20–O22_Å": 2.66, "bonded": "Ir to 1 Ir; C to 1 Ir (×4); O to 1 Ir"}, "top": {"eV_against_the_top_on_the_structures_mesh": 0.0, "parting_Ir1–C20_Å": 1.93, "forming_C20–O22_Å": 1.76, "bonded": "Ir to 3 Ir; C to 1 Ir (×4); O to 1 Ir"}, "after": {"eV_against_the_top_on_the_structures_mesh": -2.06, "parting_Ir1–C20_Å": 3.58, "forming_C20–O22_Å": 1.18, "bonded": "Ir to 3 Ir; C to 1 Ir (×4)"}}, "at_the_top": {"bonds_to_the_slab_Å": {"Ir1–Ir(s)": [2.61, 2.8, 2.82], "C10–Ir(s)": [2.23], "C12–Ir(s)": [2.1], "C14–Ir(s)": [2.23], "C16–Ir(s)": [2.25], "O22–Ir(s)": [2.14]}, "own_bonds_Å": {"C2–C6": 1.53, "Ir1–C9": 2.12, "C6–C9": 1.54, "C9–C10": 1.5, "C10–C12": 1.5, "C12–C14": 1.49, "C9–C16": 1.52, "C14–C16": 1.43, "Ir1–C18": 1.86, "C18–O19": 1.16, "Ir1–C20": 1.93, "C20–O21": 1.16, "Ir1–O22": 2.12, "C20–O22": 1.76}, "bader_charge_e": -0.18, "bader_charges_e": {"Ir1": 0.65, "C2": 0.03, "C6": 0.05, "C9": -0.05, "C10": -0.09, "C12": -0.1, "C14": -0.09, "C16": -0.08, "C18": 0.94, "O19": -1.08, "C20": 1.13, "O21": -1.08, "O22": -0.77}, "work_function_eV": {"the_layer_alone": 6.26, "with_it": 5.55}, "wavenumbers_cm-1": "377i 47 55 68 81 93 99 129 132 158 178 199 220 237 255 298 304 350 369 416 425 437 486 496 525 535 545 561 643 723 742 781 830 876 906 918 929 955 965 1007 1033 1039 1055 1074 1139 1210 1213 1258 1295 1312 1329 1371 1418 1450 1455 1947 1991 2884 2957 2963 2995 3021 3029 3053 3080 3102", "to_the_nearest_spectators_Å": ["H15–O(l) 2.18", "O22–O(l) 2.54", "H15–O(l) 2.66"], "structure_Å": "Ir1 0.00 0.00 2.09; C2 -1.38 0.97 5.29; H3 -1.68 2.01 5.08; H4 -0.29 0.91 5.21; H5 -1.65 0.76 6.33; C6 -2.08 -0.02 4.36; H7 -3.16 -0.02 4.59; H8 -1.72 -1.04 4.56; C9 -1.97 0.22 2.84; C10 -2.70 -0.84 2.07; H11 -2.54 -1.87 2.41; C12 -4.12 -0.37 1.94; H13 -4.89 -0.91 2.50; C14 -4.03 1.11 2.12; H15 -4.89 1.71 2.40; C16 -2.68 1.49 2.40; H17 -2.43 2.46 2.83; C18 0.37 1.72 2.72; O19 0.57 2.72 3.26; C20 0.86 -1.23 3.30; O21 1.51 -1.75 4.12; O22 -0.04 -2.12 2.09; Ir(s) -1.80 -0.63 0.04; Ir(s) 1.02 -0.65 -0.22; Ir(s) -0.41 1.71 -0.11; Ir(s) -4.46 -0.61 -0.12; Ir(s) -3.07 1.72 0.20; Ir(s) -0.25 -2.88 0.09; O(l) -5.78 3.33 1.23; O(l) -1.76 -3.71 1.11; O(l) -7.13 0.91 1.22"}}, "notes": ["Some of the clean face's values are from a cell of another width.", "The clean face's top is no saddle.", "The two faces' tops are bound in unlike ways, so their difference includes a change of path."], "doubts": ["Some of these results are doubtful; see the notes after them."], "notes_on_the_results": {"doubts": ["Ir(EtCp)(CO)2* on the clean face has a ring that lies on the slab, and holds its Ir by only one carbon, so it's well on the way to splitting."]}, "run_times": ["a search for a fragment's layers with the learned potential PET-MAD (179 atoms): 2,130 s on 16 vCPUs (AMD EPYC).", "anneals by molecular dynamics, and relaxations with a learned potential, and not DFT (162 atoms): 146 s on one shared H100.", "relaxations with a learned potential, and not DFT (162 atoms): 1 s on one shared H100.", "rev-vdW-DF2 relaxation of a slab in our DFT code, 4 runs (162 atoms): 179 to 242 s each on 16 vCPUs (AMD EPYC).", "a run of our DFT code that needed more memory, 3 runs (162 to 184 atoms): 199 to 353 s each on 16 vCPUs (AMD EPYC).", "rev-vdW-DF2 single point on a slab in our DFT code, with a search for lower electronic states, 3 runs (162 to 184 atoms): 723 to 992 s each on 32 vCPUs (AMD EPYC, Intel Xeon).", "a search for a fragment's poses with the learned potential PET-MAD (171 atoms): 3,372 s on 16 vCPUs (AMD EPYC).", "a search for a step's saddles with the learned potential PET-MAD, 2 runs (172 to 184 atoms): 5,504 to 6,511 s each on 16 vCPUs (AMD EPYC, Intel Xeon).", "a search for a fragment's poses among spectators with the learned potential PET-MAD (183 atoms): 2,201 s on 16 vCPUs (Intel Xeon).", "rev-vdW-DF2 search for a saddle and its ends in our DFT code, with the learned potential PET-MAD choosing the steps (184 atoms): 4,178 s on 16 vCPUs (Intel Xeon).", "r²SCAN+rVV10 single point on a slab in our DFT code, with a search for lower electronic states, 2 runs (162 to 184 atoms): 968 to 1,231 s each on 16 vCPUs (AMD EPYC).", "optB88-vdW single point on a slab in our DFT code, with a search for lower electronic states, 2 runs (162 to 184 atoms): 267 to 329 s each on 16 vCPUs (AMD EPYC).", "RPBE single point on a slab in our DFT code, with a search for lower electronic states, 2 runs (162 to 184 atoms): 201 to 500 s each on 16 vCPUs (AMD EPYC, Intel Xeon).", "rev-vdW-DF2 single point on a slab in our DFT code, with a search for lower electronic states (162 atoms): 91 s on 16 vCPUs (AMD EPYC).", "rev-vdW-DF2 force constants of an adsorbate by finite differences in our DFT code, 4 runs (184 atoms): 2,642 to 6,694 s each on 16 vCPUs (AMD EPYC, Intel Xeon)."]}